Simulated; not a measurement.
{"formula": "BaLaMn2O5", "space_group": "P4/mmm", "property": "orbital make-up of the electronic states", "method": {"name": "r²SCAN+U (U = 1.7 eV on Mn), with Löwdin's projections of the states", "program": "our DFT code", "known_error": "In our tests on eleven compounds of Cr to Ni, VASP's U, which acts on other orbitals than our DFT code's, gave the d states 1 to 9 points more of the valence edge, in one made the lowest empty state another band's, and moved the d states' centre up by up to 0.4 eV and the anion's p down by up to 0.6 in the five where those were compared, while another choice of orbitals often changes a share by 10 to 60% of itself."}, "notes": ["Our DFT code projects the states on free atoms' orbitals, made orthogonal by Löwdin's method, and our own script averages over energy, so counts and shares are approximate.", "A shell's centre is the mean energy of the middle 80% of its filled states, over all its element's atoms, and its marks are the means around their 10% and 90% points. Its count includes its share of the bonds, so a formally empty shell has one too.", "What a shell has below the lowest energy that is counted, as in the 2s bands of N, O and F, is left out, so its count can be short.", "Energies are from the Fermi level, and states are counted down to −12 eV, or −17 for Ba 5p. A shell may have gaps between its marks, so its centre is a mean and needn't be a level. Weight in a distant band can pull a mark far out, and the centre too.", "The U lowers the filled states of the shell that it acts on and raises the empty ones, so these figures depend on its size.", "Densities of states are of both spins, and are converged to about 5%, except beside narrow peaks and in dips. Those at the Fermi level are averaged over about 0.1 eV, so beside a steep edge they take in its tail.", "The rest of the states lies in shells that aren't named, such as most elements' outer s, or in no orbital, as between the atoms. Most metals' empty p shells aren't projected on, so their neighbours' counts and shares take in part of that weight.", "The empty d shell of Ba is projected on for the shares, and not for the counts.", "The d shells of Ba and La are wide enough to take in part of the neighbours' states, so their weight in the filled states and at the Fermi level can be too high.", "The f shell of La is empty in the free atom, so its count is mixed in from other states, and its weight in the filled states and at the Fermi level depends much on the projection.", "These states are calculated without spin–orbit coupling, which would split Ba 5p.", "The remaining notes are on the crystal's structure and ground state.", "r²SCAN+U can choose the wrong magnetic order, or give one to a crystal that really has none."], "caution": "The crystal's structure or ground state is in some doubt; see the notes after the results.", "structure": {"cell": {"a": 4.002, "c": 7.776}, "sites": [["Ba", "1a", 0, 0, 0], ["La", "1b", 0, 0, 0.5], ["Mn", "2h", 0.5, 0.5, 0.2577], ["O", "1c", 0.5, 0.5, 0], ["O", "4i", 0, 0.5, 0.301]], "relaxed_in": "r²SCAN+U (U = 1.7 eV on Mn)", "starting_structure": "a calculated one from the Alexandria database"}, "values": {"filled_shells": {"Ba 5p": {"electrons_per_atom": 5.9, "centre_eV": -12.52, "lower_mark_eV": -12.7, "upper_mark_eV": -11.8}, "La 5d": {"electrons_per_atom": 1.2, "centre_eV": -4.29, "lower_mark_eV": -5.9, "upper_mark_eV": -2.4}, "La 4f": {"electrons_per_atom": 0.3, "centre_eV": -3.08, "lower_mark_eV": -5.2, "upper_mark_eV": -1.5}, "Mn 3d": {"electrons_per_atom": 5.1, "centre_eV": -3.86, "lower_mark_eV": -5.8, "upper_mark_eV": -1.3}, "O 2p": {"electrons_per_atom": 5.1, "centre_eV": -3.72, "lower_mark_eV": -5.7, "upper_mark_eV": -1.9}}, "states_at_the_fermi_level_per_eV_per_atom": 0.083, "mean_states_per_eV_per_atom_in_ranges_from_the_fermi_level": {"−1.5 to 0 eV": 0.2, "−0.3 to 0 eV": 0.097, "0 to 0.3 eV": 0.077, "0 to 1.5 eV": 0.063}, "shares_at_the_fermi_level_percent": {"Mn 3d": 51, "O 2p": 38, "La 5d": 1, "La 4f": 1, "the rest": 9}, "states_at_the_fermi_level_per_eV_per_atom_of_its_element": {"Ba 5d": 0.001, "La 5d": 0.007, "La 4f": 0.007, "Mn 3d": 0.19, "O 2p": 0.056}}, "ground_state": {"method": "r²SCAN+U", "program": "our DFT code", "energy_above_hull_meV_per_atom": 0, "magnetic_order": "antiferromagnetic", "kind_of_order_is_decided_in_this_method": false}, "notes_on_the_results": {"notes": ["Within 1.5 eV of the Fermi level the density of states, per eV and atom and averaged over about 0.1 eV, is highest (0.63) at −1.20 eV. It stays above half of that from −1.38 to −1.07 eV. Within 1.5 eV of the Fermi level it is lowest (0.046) at −0.90 eV.", "The remaining notes are on the crystal's structure and ground state.", "The electrons with a U may settle in several states, and this is the lowest that a search found in this cell.", "The crystal comes out as a metal with its U, which suits insulators: a U favours moments, and an order of charges or orbitals that would open a gap can be missed."]}, "run_times": {"this_property": ["Our DFT code, r²SCAN+U single point with density of states, 2 runs (9 atoms, 405 k-points, 2,304-point k-mesh for the density of states, spin-polarised): 38 to 40 s each on 16 vCPUs (AMD EPYC).", "Of these, the runs added for the analysis of the shells (methods run: r²SCAN+U) used 10 vCPU-minutes.", "Of these, the runs added for the analysis of the Fermi level (methods run: r²SCAN+U) used 11 vCPU-minutes.", "A calculation may also rest on runs that weren't added for it."]}}